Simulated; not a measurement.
{"formula": "PdPt3Zn", "space_group": "P2_1/m", "property": "optical response and colour of a metal", "method": {"name": "r²SCAN", "program": "dft", "known_error": "In our tests on 21 metals, its reflectance near 633 nm missed the measured one by 4 percentage points in the median, but by 19 to 28 in copper, TiN and AuAl₂, and in an earlier test by 38 in VN."}, "notes": ["The spectrum is that of independent particles, without local fields or spin–orbit coupling. The free electrons' damping isn't calculated, but taken as 0.1 eV. The transitions between bands are smeared by 0.1 eV, and their lifetimes, which would smooth peaks and dips, are left out.", "A reflectance is a flat surface's at normal incidence, and the colour is that of its mirror reflection in daylight. They and ε are means over polarisations. The film is free-standing and has that mean ε, and the sunlight is AM1.5G. The sphere is far smaller than the wavelength, and a value for a range is a mean over photon energy.", "The lowest plasmon is taken as the first energy at which ε₁ rises through zero with an ε₂ under 2, or under 5 if that zero is sharp."], "structure": {"cell": {"a": 4.748, "b": 4.585, "c": 7.214, "beta": 107.83}, "sites": [["Pd", "2e", 0.2384, 0.25, 0.2921], ["Pt", "2e", 0.4266, 0.25, 0.7014], ["Pt", "2e", 0.6481, 0.25, 0.0887], ["Pt", "2e", 0.8305, 0.25, 0.49], ["Zn", "2e", 0.0284, 0.25, 0.8863]], "relaxed_in": "r²SCAN", "starting_structure": "a calculated one from the Alexandria database"}, "values": {"unscreened_plasma_energy_of_free_electrons_eV": 3.09, "least_unscreened_plasma_energy_over_polarisations_eV": 2.7, "polarisation_of_plasmon_and_onset": "in the direction in which the crystal conducts best", "lowest_plasmon_eV": null, "interband_onset_eV": null, "reflectance_percent": {"450 nm": 58, "550 nm": 63, "633 nm": 67, "650 nm": 68}, "permittivity_at_633_nm": {"ε1": -12, "ε2": 23}, "interband_ε2": {"0.5 eV": 118, "0.75 eV": 73, "1 eV": 55, "1.25 eV": 43, "1.5 eV": 35, "2 eV": 22, "3 eV": 13, "5 eV": 5.9}, "plasmonic_quality_−ε1/ε2_at_633_nm": 0.51, "colour_CIELAB": {"L*": 84, "a*": 1, "b*": 5, "C*": 5}, "sunlight_absorbed_by_an_opaque_piece_percent": 32, "daylight_through_a_10_nm_film_percent": 21, "width_of_hyperbolic_range_eV": 0.0, "absorption_of_a_small_sphere_in_water_um2_per_um3": {"400 to 700 nm": 16, "700 to 1350 nm": 3.4}, "mean_interband_ε2_from_800_to_2500_nm": 60}, "ground_state": {"method": "r²SCAN", "program": "dft", "energy_above_hull_meV_per_atom": 100, "magnetic_order": "none"}, "notes_on_the_results": {"notes": ["The free electrons' plasma energy is 3.09 eV (3.5 along b, 3.1 at 37° from c and 2.7 at 19° from a). The plasmon is given for light polarised in the direction in which the crystal conducts best. That polarisation's ε₁ first rises through zero at 5.76 eV, but with an ε₂ of 4.6 that is too damped to count as a plasmon. With such a loss a zero counts only if its width is under a fifth of its energy, and this one's width is 4.61 eV. That polarisation has no plasmon up to 24 eV.", "For light polarised in the direction in which the crystal conducts best, the ε₂ of the transitions between bands is already over 1 at 0.3 eV, the lowest energy that is looked at, so no onset is given.", "At 633 nm, depending on the polarisation, the reflectance runs from 64 to 69%, a contrast of 5 points.", "The absorption of a small sphere of it in water has no strong, clear peak between 0.5 and 5 eV, but rises to 82 μm² per μm³ by 5 eV. The sphere's plasmon needs ε₁ near −3.5 and a small ε₂.", "From 5.77 eV to 6.04 eV, ε₁ is negative for one polarisation and positive for another, and that is the widest of several such stretches. But to count as hyperbolic it has to be larger in size than ε₂ in both, and no such range is 0.05 eV wide. Within that stretch it comes nearest at 5.94 eV, where ε is −0.38 + 4.4i at 9° from c and 0.35 + 4.5i along b."]}, "run_times": {"this_property": ["r²SCAN single point with independent-particle optics (10 atoms, 400 k-points, 200-point k-mesh for the optics, 172 bands, k·p interpolation between the k-points): 5.6 min on 4 vCPUs (Intel Xeon)."]}}